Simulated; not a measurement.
{"step": "CH3CHCH* → CH2CHCH* + H*", "face": "NiSi₂(111)", "about": "Part of a network of reactions for the thermal atomic layer deposition of NiSi2 on itself. The slab was cut from the crystal at rev-vdW-DF2's lattice (a = 5.437 Å), and is 10.9 Å thick, with its lowest 50% of atoms held and Si outermost. In rev-vdW-DF2 it had the lowest surface energy of 18 endings of 9 low-index faces that aren't polar, each in its smallest cell, at chemical potentials midway between those of the film's equilibria with its two neighbouring solids. In rev-vdW-DF2's tests of this slab with Cl, CO and an adatom, a finer k-mesh than the energies' moved an energy of adsorption by up to 0.02 eV (2.5%), a wider cell (where the site was the same) by 0.009 eV (1.1%), and more held layers by 0.01 eV (1.2%), where the percentages are of those energies' mean size.", "method": "Plane-wave PAW DFT in our DFT code. rev-vdW-DF2 made the structures and vibrations, from starts that learned potentials proposed, and r²SCAN+rVV10, optB88-vdW and RPBE are single points on those structures. optB88-vdW is close kin to rev-vdW-DF2, so their agreement shows little, and RPBE has no dispersion, so it binds large fragments too weakly. A star marks what is adsorbed. Each fragment is alone in its cell on a clean face, where a film that grows is crowded and rough. Energies are electronic, with no zero-point energy unless they say so. The slab is Ni36Si72, with its lowest 54 atoms held, in a cell of 1.15 nm² by 27.5 Å, with a dipole correction. Its k-mesh is 2×2 shifted for structures and 3×3 shifted for energies, which are extrapolated from a Gaussian smearing of 0.2 eV. Each energy had a search for lower electronic states. rev-vdW-DF2's also tested for a magnet, and the other methods have spin only where it found one. Wavenumbers are with the slab held still, so by the reduced mass the stretch of a bond to one of its atoms is too low, by up to about half where that atom is much the lighter. Reactants and products are each at their lowest found, and apart, from runs that aren't among those timed here. Atoms count as bonded within 1.22 times the sum of their covalent radii plus 0.1 Å, and hollows of different stacking aren't told apart.", "search": "The learned potential PET-MAD began 18 scans and 40 guesses with the bonds half made, and refined the lowest, which it also tried at 24 other places. Another learned potential climbed from 32 copies of the lowest tops. DFT tried 2 of the lowest paths, and a lower one may exist. Moves between sites and conformers are taken to be faster than the step. One calculator jumped between all these structures, which is the likely cause of any warning on its trajectory's energy.", "known_errors": ["Against 15 barriers of small molecules on Ru, Rh, Ir and NiAl, derived from measurements (three are those of functionals that match molecular beams, one of them RPBE), the mean absolute error was 0.41 eV (46% of the mean size) in rev-vdW-DF2, 0.50 (55%) in r²SCAN+rVV10, 0.35 (39%) in optB88-vdW and 0.16 (18%) in RPBE. On average rev-vdW-DF2 put the 7 from the gas 0.56 eV (77%) too low, the 5 splittings on the surface 0.29 eV (31%) too low and the 3 recombinations 0.28 eV (22%) too high. In rev-vdW-DF2, 29 differences between them of over 0.2 eV (0.87 on average) were 58% off, and 86% had the right sign. So rev-vdW-DF2 missed our pass mark (0.2 eV and 25%, with differences under 50% off and 85% right in sign). RPBE met it. Trends between faces are barely tested. No measured case had a halogen, a precursor or a large ligand, or was on Mo or a silicide.", "A random 162 steps were searched again on PET-MAD alone, about three times as hard and from another seed. In rev-vdW-DF2 its top was over 0.1 eV lower (about 14% of a typical barrier) in 24, and that much higher in 11. Only 10 of the lower ones were converged saddles that lead to the products, and those were at most 0.5 eV lower.", "As a test of the program alone, VASP made r²SCAN+rVV10 single points on the same structures for 1099 steps of smaller fragments without spin. Its barriers differed from our DFT code's by a mean 0.004 eV (0.6% of their mean size), and by at most 0.03."], "outcome": "The top is a saddle that was converged on DFT's forces, with a negative curvature along its mode. DFT relaxations from its two sides gave the structures before and after it. Those could stop at 0.05 eV/Å, so either may be a shelf and no true minimum.", "top_above_the_reactants_eV": {"rev-vdW-DF2": 1.08, "r²SCAN+rVV10": 1.12, "optB88-vdW": 1.11, "RPBE": 1.36, "range": "0.28 eV, 24% of their mean size (0.04 eV without RPBE)"}, "reaction_energy_eV": {"rev-vdW-DF2": 0.1, "r²SCAN+rVV10": -0.04, "optB88-vdW": 0.08, "RPBE": 0.33, "range": "0.37 eV, 269% of their mean size (0.14 eV without RPBE)", "signs": "differ"}, "rates": {"about": "By transition-state theory, at kT/h over the highest in free energy of the top and the two sides, with no tunnelling, diffusion or count of equivalent paths. Where two fragments meet, a constant is per site, and is to be multiplied by both coverages. The adsorbate's atoms vibrate harmonically on a rigid slab, with imaginary modes and those under 50 cm⁻¹ raised to that, which understates the entropy of what is loosely bound.", "°C": [200, 300, 400], "forward": {"rev-vdW-DF2_zero_point_change_to_the_top_eV": -0.15, "rev-vdW-DF2_prefactor_over_the_top_at_300_°C_per_s": "4.8e+11", "log10_rate_constant_per_s": {"rev-vdW-DF2": [1.7, 3.5, 4.7], "r²SCAN+rVV10": [1.3, 3.2, 4.4], "optB88-vdW": [1.4, 3.2, 4.5], "RPBE": [-1.3, 1.0, 2.6], "range": [3.0, 2.5, 2.1], "range_without_RPBE": [0.4, 0.3, 0.3]}}, "backward": {"rev-vdW-DF2_zero_point_change_to_the_top_eV": -0.04, "rev-vdW-DF2_prefactor_over_the_top_at_300_°C_per_s": "7.3e+12", "log10_rate_constant_per_s": {"rev-vdW-DF2": [2.8, 4.6, 5.9], "r²SCAN+rVV10": [0.9, 3.0, 4.5], "optB88-vdW": [2.3, 4.2, 5.5], "RPBE": [2.3, 4.2, 5.5], "range": [1.9, 1.6, 1.4], "range_without_RPBE": [1.9, 1.6, 1.4]}}}, "in_rev-vdW-DF2": {"apart": {"CH3CHCH*": "C to 1 Si", "CH2CHCH*": "C to 1 Si (×2)", "H*": "H to 1 Si"}, "along_the_path": {"before": {"eV_against_the_top_on_the_structures_mesh": -0.93, "parting_C5–H6_Å": 1.11, "bonded": "C to 1 Si"}, "top": {"eV_against_the_top_on_the_structures_mesh": 0.0, "parting_C5–H6_Å": 1.74, "bonded": "C to 1 Si; H to 1 Si"}, "after": {"eV_against_the_top_on_the_structures_mesh": -0.12, "parting_C5–H6_Å": 3.01, "bonded": "C to 1 Ni and 1 Si; H to 1 Si"}}, "at_the_top": {"bonds_to_the_slab_Å": {"C1–Si(s)": [1.84], "H6–Si(s)": [1.59]}, "own_bonds_Å": {"C1–H2": 1.1, "C1–C3": 1.41, "C3–H4": 1.1, "C3–C5": 1.38, "C5–H7": 1.09, "C5–H8": 1.09}, "bader_charge_e": -1.16, "bader_charges_e": {"C1": -0.82, "H2": 0.03, "C3": 0.02, "H4": 0.02, "C5": -0.07, "H6": -0.42, "H7": 0.03, "H8": 0.04}, "work_function_eV": {"clean": 4.74, "with_it": 4.45}, "largest_move_of_a_slab_atom_Å": 0.07, "wavenumbers_cm-1": "470i 89 138 171 301 353 436 576 675 747 782 919 975 997 1098 1243 1292 1359 1430 1571 2967 3009 3024 3119", "structure_Å": "C1 0.00 0.00 1.51; H2 -1.09 -0.04 1.65; C3 0.74 -0.57 2.57; H4 0.15 -1.10 3.33; C5 2.11 -0.65 2.67; H6 2.34 -1.96 1.54; H7 2.76 -0.04 2.05; H8 2.57 -1.11 3.55; Si(s) 0.38 1.06 0.05; Si(s) 2.33 -2.30 -0.01"}}, "run_times": ["a search for a fragment's poses with the learned potential PET-MAD (116 atoms): 1,046 s on 16 vCPUs (AMD EPYC).", "a search for a step's saddles with the learned potential PET-MAD (116 atoms): 1,184 s on 16 vCPUs (AMD EPYC).", "rev-vdW-DF2 search for a saddle and its ends in our DFT code, with the learned potential PET-MAD choosing the steps (116 atoms): 980 s on 16 vCPUs (AMD EPYC).", "rev-vdW-DF2 relaxation of a slab in our DFT code (108 atoms): 33 s on 16 vCPUs (AMD EPYC).", "rev-vdW-DF2 single point on a slab in our DFT code, with a search for lower electronic states, 3 runs (108 to 116 atoms): 26 to 307 s each on 16 vCPUs (AMD EPYC).", "r²SCAN+rVV10 single point on a slab in our DFT code, with a search for lower electronic states, 2 runs (108 to 116 atoms): 128 to 269 s each on 16 vCPUs (AMD EPYC).", "optB88-vdW single point on a slab in our DFT code, with a search for lower electronic states, 2 runs (108 to 116 atoms): 47 to 186 s each on 16 vCPUs (AMD EPYC, Intel Xeon).", "RPBE single point on a slab in our DFT code, with a search for lower electronic states, 2 runs (108 to 116 atoms): 40 to 45 s each on 16 vCPUs (AMD EPYC).", "searches for saddles and their ends with a learned potential, and not DFT (116 atoms): 26 s on one shared H100.", "rev-vdW-DF2 force constants of an adsorbate by finite differences in our DFT code, 2 runs (116 atoms): 468 to 595 s each on 16 vCPUs (AMD EPYC)."]}